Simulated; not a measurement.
{"formula": "PrZr3F15", "space_group": "R3m", "property": "band gap", "method": {"name": "HSE06, without phonons or spin–orbit coupling", "program": "our DFT code"}, "notes": ["HSE06's band edges were sought on its k-mesh, at points where the ground state's bands lie at or near their edges, and where its own levels pointed to a narrower gap. So a place that symmetry doesn't fix is usually taken from those bands, and is only rough.", "Real 4f levels can lie within the gap, and absorb light below it.", "Coordinates of k are in the reciprocal axes of the conventional cell.", "The remaining notes are on the crystal's structure and ground state.", "Pr is calculated as trivalent, with its 4f electrons held in the core, so their moment and levels are left out. Its PAW file is pslibrary's, regenerated with an added f projector that was set by agreement with VASP.", "Pr's filled 4f level can really lie above the anions' bands, and narrow the gap greatly. Pr₂O₃'s measured optical gap is 3.9 eV (quoted by Boust et al., arXiv:2110.00400), while in our test HSE06 gave 5.3 with Pr's 4f shell frozen."], "structure": {"cell": {"a": 12.355, "c": 6.183}, "sites": [["Pr", "3a", 0, 0, 0.0016], ["Zr", "9b", 0.1439, 0.8561, 0.496], ["F", "9b", 0.0741, 0.9259, 0.2868], ["F", "9b", 0.0794, 0.9206, 0.7359], ["F", "9b", 0.2197, 0.7803, 0.6797], ["F", "18c", 0.0803, 0.3748, 0.2725]], "relaxed_in": "r²SCAN", "starting_structure": "a measured one from the Crystallography Open Database"}, "values": {"band_gap_eV": 8.32, "gap_type": "indirect", "valence_top_at": "near k = (1, 0, 0.24)", "conduction_bottom_at": "near k = (0.39, 0.56, 0.43)", "least_direct_gap_eV": 8.35, "least_direct_gap_at": "near k = (0.67, 0.33, 0.33)"}, "ground_state": {"method": "r²SCAN", "program": "our DFT code", "energy_above_hull_meV_per_atom": 16, "band_gap_eV": 6.74, "magnetic_order_without_4f_moments": "none"}, "notes_on_the_results": {"on_the_method": {"known_error": "In our tests on 19 halides to which it gave over 6 eV, HSE06 was 2 eV narrower than the measured gap on average."}}, "run_times": {"this_property": ["Our DFT code, HSE06 single point with band energies (19 atoms, 3×3×3 k-mesh, bands at 6 k-points): 86 s on 16 vCPUs (AMD EPYC)."]}}